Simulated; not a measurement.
{"fragment": "SiHN(CH3)2", "formula": "SiC2H7N", "face": "TiSi(210)", "about": "Part of a network of reactions for the thermal atomic layer deposition of TiSi on itself. The slab was cut from the crystal at rev-vdW-DF2's lattice (a = 6.520, b = 3.632, c = 4.994 Å), and is 8.2 Å thick, with its lowest 56% of atoms held and Si outermost. In rev-vdW-DF2 it had the lowest surface energy of 38 endings of 9 low-index faces that aren't polar, each in its smallest cell, at chemical potentials midway between those of the film's equilibria with its two neighbouring solids. In rev-vdW-DF2's tests of this slab with Cl, CO and an adatom, a finer k-mesh than the energies' moved an energy of adsorption by up to 0.005 eV (0.3%), a wider cell (where the site was the same) by 0.006 eV (0.4%), and more held layers by 0.03 eV (1.6%), where the percentages are of those energies' mean size.", "method": "Plane-wave PAW DFT. rev-vdW-DF2 made the structures and vibrations, from starts that learned potentials proposed, and r²SCAN+rVV10, optB88-vdW and RPBE are single points on those structures. optB88-vdW is close kin to rev-vdW-DF2, so their agreement shows little, and RPBE has no dispersion, so it binds large fragments too weakly. A star marks what is adsorbed. Each fragment is alone in its cell on a clean face, where a film that grows is crowded and rough. Energies are electronic, with no zero-point energy unless they say so. The slab is Ti32Si32, with its lowest 36 atoms held, in a cell of 0.97 nm² by 25 Å, with a dipole correction. Its k-mesh is 2×2 shifted for structures and 3×3 shifted for energies, which are extrapolated from a Gaussian smearing of 0.2 eV. Each energy had a search for lower electronic states. rev-vdW-DF2's also tested for a magnet, and the other methods have spin only where it found one. Free molecules and solids were relaxed in rev-vdW-DF2 too, in cells and meshes of their own, and each method has one cutoff for them and the slab. Atoms count as bonded within 1.22 times the sum of their covalent radii plus 0.1 Å, and hollows of different stacking aren't told apart. Wavenumbers are with the slab held still, so by the reduced mass the stretch of a bond to one of its atoms is too low, by up to about half where that atom is much the lighter.", "search": "The learned potential PET-MAD relaxed 112 starts, which were made by docking it at random sites. It then tried 64 changes to the lowest. Another learned potential relaxed 144 more starts. DFT relaxed 5 of the proposed structures.", "known_errors": ["Against 9 binding energies of H, O and small molecules on Ru, Rh and Ir, derived from measurements, the mean absolute error was 0.33 eV (29% of the mean size) in rev-vdW-DF2, 0.49 (43%) in r²SCAN+rVV10, 0.33 (29%) in optB88-vdW and 0.29 (25%) in RPBE. In rev-vdW-DF2, all of them were too strong. RPBE's error is mostly that of NH₃ and two alkanes, which it binds too weakly or not at all. In rev-vdW-DF2, 7 differences between them of over 0.2 eV (0.61 on average) were 25% off, and 100% had the right sign. So rev-vdW-DF2 missed our pass mark (0.2 eV and 25%, with differences under 50% off and 85% right in sign). Trends between faces are barely tested. No measured case had a halogen, a precursor or a large ligand, or was on Mo or a compound.", "A random 75 early fragments were searched again, about three times as hard and from another seed. In rev-vdW-DF2 that found a state over 0.1 eV lower (3% of a mean formation energy) in 6 of them, by at most 0.8 eV. The larger ones among them had had about 50 to 65 starts on PET-MAD, where later ones have 112."], "formation_energy_eV": {"reaction": "2 CH4(g) + NH3(g) + SiH4(g) → SiHN(CH3)2* + 4 H2(g)", "rev-vdW-DF2": 0.32, "r²SCAN+rVV10": 0.59, "optB88-vdW": 0.32, "RPBE": 1.83, "range": "1.51 eV, 197% of their mean size (0.27 eV without RPBE)", "signs": "agree"}, "in_rev-vdW-DF2": {"bonded": "N to 1 Ti; Si to 1 Si and 2 Ti", "bonds_to_the_slab_Å": {"N5–Ti(s)": [2.22], "Si10–Si(s)": [2.43], "Si10–Ti(s)": [2.53, 2.8]}, "own_bonds_Å": {"C1–N5": 1.48, "N5–C6": 1.48, "N5–Si10": 1.86, "Si10–H11": 1.51}, "bader_charge_e": -0.33, "bader_charges_e": {"C1": 0.29, "N5": -1.39, "C6": 0.29, "Si10": 1.03}, "work_function_eV": {"clean": 4.59, "with_it": 4.01}, "d_band_centre_of_the_bonded_atoms_when_clean_eV": 1.05, "largest_move_of_a_slab_atom_Å": 0.21, "wavenumbers_cm-1": "87 103 140 185 194 230 249 285 314 354 396 428 545 758 901 1013 1075 1099 1134 1205 1384 1410 1421 1428 1439 1445 2011 2890 2901 2956 2964 3015 3016", "poses_and_their_eV_above_it_on_the_structures_mesh": [["N to 1 Ti; Si to 1 Si and 2 Ti", 0.0], ["N to 1 Ti; Si to 1 Si and 2 Ti", 0.05], ["Si to 1 Si and 2 Ti; H to 1 Ti", 0.26], ["N to 1 Ti; Si to 1 Si and 2 Ti", 0.31], ["N to 1 Ti; Si to 1 Si and 2 Ti", 0.4]], "structure_Å": "C1 0.00 0.00 2.77; H2 0.32 0.94 2.29; H3 -1.10 0.01 2.88; H4 0.46 -0.06 3.77; N5 0.40 -1.16 1.95; C6 -0.08 -2.39 2.61; H7 -1.18 -2.42 2.61; H8 0.28 -2.42 3.66; H9 0.29 -3.28 2.08; Si10 2.21 -1.24 1.49; H11 2.84 -0.61 2.72; Ti(s) 0.03 -0.80 -0.21; Ti(s) 2.89 -2.08 -0.79; Si(s) 2.20 0.66 -0.04"}, "run_times": ["a search for a fragment's poses with the learned potential PET-MAD (75 atoms): 364 s on 16 vCPUs (AMD EPYC).", "relaxations with a learned potential, and not DFT (75 atoms): 13 s on one shared H100.", "rev-vdW-DF2 relaxation of a slab, 6 runs (64 to 75 atoms): 52 to 161 s each on 16 vCPUs (AMD EPYC, Intel Xeon).", "rev-vdW-DF2 single point on a slab, with a search for lower electronic states, 3 runs (64 to 75 atoms): 60 to 227 s each on 16 vCPUs (AMD EPYC, Intel Xeon).", "r²SCAN+rVV10 single point on a slab, with a search for lower electronic states, 2 runs (64 to 75 atoms): 157 to 346 s each on 16 vCPUs (Intel Xeon).", "optB88-vdW single point on a slab, with a search for lower electronic states, 2 runs (64 to 75 atoms): 41 to 72 s each on 16 vCPUs (AMD EPYC, Intel Xeon).", "RPBE single point on a slab, with a search for lower electronic states, 2 runs (64 to 75 atoms): 32 to 49 s each on 16 vCPUs (AMD EPYC, Intel Xeon).", "rev-vdW-DF2 force constants of an adsorbate by finite differences in the DFT code, 2 runs (75 atoms): 334 to 707 s each on 16 vCPUs (AMD EPYC, Intel Xeon)."]}